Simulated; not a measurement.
{"formula": "Ti5Ir4In", "space_group": "P4/mmm", "property": "relaxed structure and formation energy", "method": {"name": "r²SCAN", "program": "dft", "known_error": "On alloys and other crystals with few anions or none in our tests, it missed measured formation enthalpies by 0.05 eV per atom and volumes by 1.5% on average. Its competing phases and elements may have used any of our builds. Put on one zero, their energies agreed within 0.13 meV per atom in nine of ten, but about one magnetic run in fifty ended in another state."}, "notes": ["A learned potential took the relaxation's first steps, and DFT finished it. No distortion of lower symmetry was looked for, except any that an order of spins or orbitals brings, so the crystal may be unstable against one.", "The values with spin–orbit coupling rest on a further run, with no atom moved and the spins started along c. All the others leave it out.", "The hull is built from a list of measured and predicted phases of these elements, in the same method. Most of those were relaxed by a learned potential and then loosely by DFT, which in a few left the potential's cell as it was.", "In our tests the cohesive energies of 22 transition metals missed by 0.4 eV per atom on average, and a compound carries its elements' errors in proportion.", "The states at the Fermi level are averaged over about 0.1 eV.", "A label such as Ti1 counts that element's sites, in the structure's order.", "The formation energy is relative to ω-Ti (lower in r²SCAN than its usual form), fcc Ir and tetragonal In.", "Our list of phases has no other structure of this formula, so none was compared.", "r²SCAN can give a metal moments that are too large, or that the real one lacks, and can choose the wrong order."], "caution": "Some of these results are doubtful; see the notes after them.", "values": {"formation_energy_eV_per_atom": -0.809, "energy_above_hull_meV_per_atom": 22, "cohesive_energy_eV_per_atom": 6.24, "band_gap_eV": 0.0, "states_at_fermi_level_per_eV_per_atom": 0.58, "unenhanced_sommerfeld_coefficient_mJ_per_K2_per_mol_of_atoms": 1.37, "density_g_per_cm3": 11.81, "volume_Å3_per_atom": 15.8, "magnetic_order": "ferrimagnetic", "kind_of_order_is_decided_in_this_method": false, "net_moment_μB_per_formula_unit": 0.16, "formation_energy_with_spin_orbit_eV_per_atom": -0.804, "band_gap_with_spin_orbit_eV": 0.0, "states_at_fermi_level_with_spin_orbit_per_eV_per_atom": 0.6, "dimensions_of_bonding": 3, "is_polar": false, "nearest_neighbours_Å": {"Ti–Ir": 2.64, "In–In": 2.93}, "neighbours": {"Ti1": "8 Ir at 2.77 Å and 6 Ti (4 at 2.93 and 2 at 3.47 Å)", "Ti2": "8 Ir (4 at 2.64 and 4 at 2.66 Å) and 6 Ti (4 at 2.93, 1 at 3.44 and 1 at 3.47 Å)", "Ti3": "4 Ir at 2.73 Å, 5 Ti (4 at 2.93 and 1 at 3.44 Å) and 4 In at 3.07 Å", "Ir1": "8 Ti (4 at 2.64 and 4 at 2.77 Å) and 4 Ir at 2.93 Å", "Ir2": "8 Ti (4 at 2.66 and 4 at 2.73 Å) and 4 Ir at 2.93 Å", "In": "4 In at 2.93 Å and 8 Ti at 3.07 Å [cuboctahedron]"}, "lowest_mixture_of_other_formulas": [{"formula": "TiIr", "space_group": "Cmmm", "share_of_atoms": 0.533, "formation_energy_eV_per_atom": -0.957, "structure_is_from": "OQMD"}, {"formula": "Ti3Ir2In3", "space_group": "P-62m", "share_of_atoms": 0.267, "formation_energy_eV_per_atom": -0.617, "structure_is_by_analogy": true}, {"formula": "Ti2Ir", "space_group": "I4/mmm", "share_of_atoms": 0.2, "formation_energy_eV_per_atom": -0.781, "structure_is_by_analogy": true}], "energy_above_that_mixture_meV_per_atom": 22}, "structure": {"cell": {"a": 2.934, "c": 18.354}, "sites": [["Ti", "1a", 0, 0, 0], ["Ti", "2g", 0, 0, 0.1892], ["Ti", "2g", 0, 0, 0.3764], ["Ir", "2h", 0.5, 0.5, 0.1002], ["Ir", "2h", 0.5, 0.5, 0.2797], ["In", "1d", 0.5, 0.5, 0.5]], "relaxed_in": "r²SCAN", "before_relaxation": {"source": "a calculated one from the Alexandria database", "space_group": "P4/mmm", "cell": {"a": 2.952, "c": 18.284}, "sites": [["Ti", "1a", 0, 0, 0], ["Ti", "2g", 0, 0, 0.1899], ["Ti", "2g", 0, 0, 0.3772], ["Ir", "2h", 0.5, 0.5, 0.0986], ["Ir", "2h", 0.5, 0.5, 0.2826], ["In", "1d", 0.5, 0.5, 0.5]]}}, "notes_on_the_results": {"notes": ["Another order lies about as low in the rougher runs, and the net moment is small, so the kind of order isn't decided."]}, "run_times": {"relaxation_and_ground_state": ["The learned potential PET-MAD, first guess at the structure, which DFT may not use (10 atoms): 15 s on 4 vCPUs (AMD EPYC).", "r²SCAN single point, 8 runs (10 atoms): from 8 s (196 k-points, light settings) to 38 s (196 k-points, spin-polarised, light settings) on 4 vCPUs (AMD EPYC), summing to 2.9 min.", "r²SCAN single point, 9 runs (spin-polarised): from 12 s (20 atoms, 144 k-points, light settings) to 27 s (10 atoms, 576 k-points) on 16 vCPUs (AMD EPYC), summing to 2.8 min.", "r²SCAN relaxation (10 atoms, 242 k-points, spin-polarised, 7 steps): 28 s on 16 vCPUs (AMD EPYC).", "r²SCAN single point, 2 runs (20 atoms, 121 k-points, spin-polarised, light settings): 32 to 33 s each on 16 vCPUs (AMD EPYC).", "r²SCAN single point, 2 runs (20 atoms, 98 k-points, spin-polarised, light settings): 86 to 99 s each on 4 vCPUs (AMD EPYC).", "r²SCAN single point with band energies (10 atoms, 576 k-points, bands at 155 k-points, spin-polarised): 33 s on 16 vCPUs (AMD EPYC).", "r²SCAN single point with density of states (10 atoms, 162 k-points, 1,296-point k-mesh for the density of states, spin-polarised): 31 s on 16 vCPUs (AMD EPYC).", "r²SCAN+SOC single point with density of states (10 atoms, 162 k-points, 1,296-point k-mesh for the density of states): 64 s on 16 vCPUs (AMD EPYC).", "Together these used 2.1 vCPU-hours."]}}